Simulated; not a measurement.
{"formula": "ThPb3", "space_group": "Pm-3m", "property": "optical response and colour of a metal", "method": {"name": "r²SCAN", "program": "dft", "known_error": "In our tests on 21 metals, its reflectance near 633 nm missed the measured one by 4 percentage points in the median, but by 19 to 28 in copper, TiN and AuAl₂, and in an earlier test by 38 in VN."}, "notes": ["The spectrum is that of independent particles, without local fields or spin–orbit coupling. The free electrons' damping isn't calculated, but taken as 0.1 eV. The transitions between bands are smeared by 0.1 eV, and their lifetimes, which would smooth peaks and dips, are left out.", "A reflectance is a flat surface's at normal incidence, and the colour is that of its mirror reflection in daylight. They and ε are means over polarisations. The film is free-standing and has that mean ε, and the sunlight is AM1.5G. The sphere is far smaller than the wavelength, and a value for a range is a mean over photon energy.", "The lowest plasmon is taken as the first energy at which ε₁ rises through zero with an ε₂ under 2, or under 5 if that zero is sharp. The strongest peak of energy loss can lie far higher. Over 8 eV ε₁ often grazes zero, so the plasmon can be many eV wide, and another zero could have counted. Its energy hasn't been tested against measurement."], "structure": {"cell": {"a": 4.894}, "sites": [["Th", "1a", 0, 0, 0], ["Pb", "3c", 0, 0.5, 0.5]], "relaxed_in": "r²SCAN", "starting_structure": "a measured one from the Crystallography Open Database"}, "values": {"unscreened_plasma_energy_of_free_electrons_eV": 6.64, "lowest_plasmon_eV": 13.05, "interband_onset_eV": null, "reflectance_percent": {"450 nm": 68, "550 nm": 65, "633 nm": 69, "650 nm": 69}, "permittivity_at_633_nm": {"ε1": -14, "ε2": 29}, "interband_ε2": {"0.5 eV": 87, "0.75 eV": 33, "1 eV": 18, "1.25 eV": 18, "1.5 eV": 21, "2 eV": 27, "3 eV": 13, "5 eV": 9.6}, "plasmonic_quality_−ε1/ε2_at_633_nm": 0.46, "colour_CIELAB": {"L*": 85, "a*": 3, "b*": -1, "C*": 3}, "sunlight_absorbed_by_an_opaque_piece_percent": 29, "daylight_through_a_10_nm_film_percent": 17, "absorption_of_a_small_sphere_in_water_um2_per_um3": {"400 to 700 nm": 12, "700 to 1350 nm": 4.5}, "mean_interband_ε2_from_800_to_2500_nm": 29}, "ground_state": {"method": "r²SCAN", "program": "dft", "energy_above_hull_meV_per_atom": 0, "magnetic_order": "none"}, "notes_on_the_results": {"notes": ["The DFT code found the electrons' ground state again for the spectrum, with its own PAW datasets, at the structure that an earlier build had relaxed. The spectrum's ε₁ includes, at each photon energy, the part from the empty bands above those that are summed, and from the atoms' cores where their datasets allow that.", "With the transitions between bands, the lowest plasmon lies at 13.05 eV, where the mean ε₁ rises through zero and ε₂, with the free electrons' part, is 0.50.", "Up to 8 eV, the mean ε₂ of the transitions between bands has a local peak of 34 at 1.8 eV. It is already over 1 at 0.3 eV, the lowest energy that is looked at, so no onset is given. A clear window, in which it stays under 1 just above the plasmon, is looked for only where the plasmon lies under 5 eV.", "Between 0.5 and 5 eV, a small sphere of it in water absorbs with its most prominent peak at 1.46 eV, where its cross-section for each volume is 7.3 μm² per μm³ and ε is −5.8 + 21i. By 5 eV that cross-section has risen further, to 54. The sphere's plasmon needs ε₁ near −3.5 and a small ε₂."]}, "run_times": {"this_property": ["r²SCAN single point with independent-particle optics (4 atoms, 500 k-points, 47 empty bands, k·p interpolation between the k-points): 13 s on 16 vCPUs (Intel Xeon)."]}}